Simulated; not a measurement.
{"formula": "InSiTe", "space_group": "R-3m", "property": "point defect", "of": {"defect": "N on Te's site"}, "method": {"name": "r²SCAN+rVV10 supercell at one k-point, searched from several starting structures in PBEsol, corrected for its size, and set against HSE06's band edges", "program": "VASP 6.6.1, with our DFT code for the band edges and the permittivity, and pydefect 0.10.1 for the correction", "known_error": "Twenty-four acceptors' levels were 0.26 eV from measured ones on average, and mostly too deep; formation energies were 0.5 eV off for Schottky and Frenkel pairs, nearly all in halides, and a like calculation of neutral oxygen vacancies was 0.8 eV off."}, "notes": ["Charges from +1 to −1 were calculated, in a supercell of 48 atoms whose images lie 10.9 Å apart. There, at one mean-value k-point, away from Γ, VASP relaxed ten defect structures with PBEsol, and then, with r²SCAN+rVV10, the best at each charge that the defect held. A relaxation stops, often at its first step in the second functional, once it is predicted to gain under 4 meV more in the first or 8 meV in the second, and that gain is counted. One that runs out of steps may have up to 50 meV left. The size correction (after Kumagai and Oba) uses a static permittivity of 9.0 to 12.2 by axis.", "Only the nearest neighbours are listed, so longer bonds may be left out.", "The remaining notes are on the crystal's structure and ground state.", "Without spin–orbit coupling, a narrow gap in r²SCAN+rVV10 of a compound of Sb, Te, Hg or Tl can be too wide as well as too narrow.", "With spin–orbit coupling a gap in r²SCAN+rVV10 is usually too narrow, so it needn't be nearer the real one than the gap without."], "caution": "Some of these results are doubtful; see the notes after them.", "structure": {"cell": {"a": 4.104, "c": 36.788}, "sites": [["In", "6c", 0, 0, 0.2463], ["Si", "6c", 0, 0, 0.1761], ["Te", "6c", 0, 0, 0.3799]], "relaxed_in": "r²SCAN+rVV10", "starting_structure": "a guess, made by putting other elements into a structure that a learned potential had relaxed, and scaling its cell"}, "values": {"host_band_gap_eV": 0.9, "stable_charges": [0, -1], "transition_levels": [{"charges": "0/-1", "above_valence_band_eV": 0.03, "below_conduction_band_eV": 0.87, "kind": "shallow acceptor"}], "formation_energy_with_fermi_level_at_valence_band_top_eV": {"0": 3.45, "-1": 3.48}, "formation_energy_with_fermi_level_in_mid_gap_eV": 3.02, "growth_for_these_energies": {"favours_the_defect": "most", "chemical_potentials_from_elements_at_0_K_eV": {"N": -2.35, "Te": -0.87}, "in_equilibrium_with": ["the phases into which the crystal would decompose, in its place", "elemental Si", "solid InTe (structure by analogy)", "solid In₄Te₃ from the Materials Project", "solid Si₃N₄ from the Materials Project"]}}, "ground_state": {"method": "r²SCAN+rVV10", "program": "our DFT code", "energy_above_hull_meV_per_atom": 100, "magnetic_order": "none"}, "notes_on_the_results": {"notes": ["Aligned by the mean electrostatic potential, HSE06's valence-band top lies 0.18 eV below r²SCAN+rVV10's, and its conduction-band bottom 0.12 eV above r²SCAN+rVV10's, whose gap is 0.60 eV with the supercell's settings. These values leave out spin–orbit coupling, which narrows the ground state's gap by 0.11 eV. Unless it is said below, a deep level stays put while those edges move, so its depth changes by that edge's shift.", "The level (0/−1) is shallow: no deeper state of its hole was found by a search that began in PBEsol, and a hydrogen-like model with a calculated band mass of 0.26 free-electron masses binds it by roughly 0.029 eV.", "At a charge of −1, it has 3 In at 2.12 Å, where Te had 3 In at 2.80 Å, and lies 0.8 Å off the site.", "These energies put the crystal 100 meV per atom above its competing phases of other formulas, so it is taken as level with them, which narrows the chemical potentials' range or fixes them.", "With the Fermi level at the valence-band top, the formation energy is 4.08 eV at a charge of +1. By these runs that charge is never stable, and in a larger cell the defect may not keep it.", "N₂ is taken as no richer than at 1000 K and 1 bar, and all else is at 0 K. No growth is in equilibrium with so unstable a crystal. Its own atoms' chemical potentials are on average 0.10 eV higher than those that are used, and one element's may be many times that, which would shift the formation energies, but not the levels.", "The remaining notes are on the crystal's structure and ground state.", "The crystal's relaxation moved far from the starting structure."]}, "run_times": {"this_property": ["Our DFT code, r²SCAN single point, 2 runs (6 atoms): 5 s (256 k-points) and 7 s (64 k-points) on 4 vCPUs (AMD EPYC).", "Our DFT code, r²SCAN single point with band energies, 2 runs (6 atoms, 128 k-points): 5 s (bands at 3 k-points) and 8 s (bands at 89 k-points) on 4 vCPUs (AMD EPYC).", "Our DFT code, HSE06 single point with band energies (6 atoms, 100 k-points, bands at 1 k-point): 41 s on 16 vCPUs (AMD EPYC).", "Our DFT code, r²SCAN single point with band energies (6 atoms, 98 k-points, bands at 4 k-points): 6 s on 4 vCPUs (AMD EPYC).", "Our DFT code, r²SCAN DFPT Γ-point phonons, permittivity and Born charges with their ground state (6 atoms, 256 k-points, further k-points of its own for the field's response): 70 s on 16 vCPUs (AMD EPYC).", "pydefect, finite-size charge corrections, 9 runs: 2 to 4 s each on 4 vCPUs (AMD EPYC), summing to 27 s.", "Its runs, timed or not, include those on the perfect crystal, and any on an element, but not those behind its hull of competing phases."]}}